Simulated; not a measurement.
{"material": "amorphous Ti₀.₉Zr₀.₁O₁.₇₁N₀.₁₉ on SiGe", "family": "amorphous insulators on silicon, germanium and other cubic channels", "design": {"channel": "SiGe", "host": "Ti", "guest": "Zr", "share": 0.1, "nitrogen": 0.1}, "what": "band alignment of amorphous Ti₀.₉Zr₀.₁O₁.₇₁N₀.₁₉ and SiGe(001), as the mean of 10 stacks", "method": "A stack is periodic, with two abrupt interfaces on SiGe(001), and has no native oxide, interlayer or hydrogen. No fixed charge is added. The insulator has just enough extra anions to take the electrons of the faces' cut bonds. The channel is an unstrained, ordered cell of eight atoms, and not a random alloy. The insulator was melted and quenched between the faces by the learned potential PET-MAD, with every mass set to 25 u, under restraints that keep the channel whole, its back bonds free of anions, the anions apart and the film unpolarised. Then r²SCAN relaxed it for up to about eight steps at one k-point, with the channel's inner planes held, and lined up the two sides by the potentials at their atoms. The insulator's edges are medians over 6 cells of the glass alone, which PET-MAD quenched and r²SCAN relaxed. They are from PBE0 with 1/ε∞ of exact exchange, in one snapshot of PET-MAD's zero-point and 300 K vibrations. The channel's edges are HSE06's at r²SCAN's lattice, with the valence edge raised as spin–orbit coupling raises r²SCAN's. The code is our DFT code, but for the channel's lattice and spin–orbit shift and the glass's ε∞, which are VASP's. VASP is version 6.6.1, in our patched build r9 for the channel, and our patched build r10 for the permittivity. Stacks and cells of the glass are tested by their structures, with limits of our own, and those that fail are left out of the means. A stack fails if no chain of bonds leads through its insulator, if it holds a molecule of N₂, or if it partly crystallised. A cell of the glass fails for either of the last two reasons, and also counts as partly crystallised if neighbouring cations' bond-order vectors q₆ overlap by over 0.5 on average. One with a bond between two anions is also run in r²SCAN on 2×2×2 k-points, and fails unless it has a gap of at least 0.5 eV there. Any that fail several tests are counted under only one. The method's own check against measurements was made without these tests. In 1 of the 6 cells of the glass that count, the relaxation stopped with a force of over 0.1 eV/Å left. The largest is 0.45 eV/Å. In 5 of the 6 cells of the glass that count, the conduction edge passes over a different number of empty levels in the snapshot than at rest, so its shift with the vibrations is partly a change of level. PET-MAD gives forces in two ways, as the gradient of its energy and by a quicker direct prediction, which needn't agree with it. The glass alone was quenched with the gradient. The stacks, and the glasses in the method's own check against measurements, were quenched with the direct forces. On average, the middles of the stacks' films are 93% as dense as the glass. In 1 of the 10 stacks that count, the potential bends inside the channel as if that had lost electrons to the film. The optical permittivity is from r²SCAN in VASP.", "check_against_measurements": {"summary": "This method failed its check, against internal photoemission from one group on 12 channels and photoemission from seven groups on silicon. Between channels, a change in the insulator's conduction edge over the channel's valence edge was 0.68 eV off (root mean square), where 0.5 was allowed and predicting no change gives 0.70. A change of insulator was 0.69 eV off for electrons, against 0.64, and 0.87 for holes, against 0.92. Without silica, both were about twice as far off as predicting no change. Against internal photoemission, the conduction edges of insulators other than silica lay 0.5 eV too low on silicon, on average, and 0.5 eV too high on germanium. Barriers for holes were 0.7 eV too high on average, and Al₂O₃'s and HfO₂'s on silicon 0.9 to 2.3 eV too high. Nine of the alloy channels weren't compared, SiGe among them. The channel's gap, which the barrier for electrons subtracts, is unchecked, as are the density, the permittivity and the bonds.", "properties": {}}, "caveats": ["The potential feels no long-range field, and it sets where the ions near the interface end up, and so the interface's dipole. Melting eight pairs again in r²SCAN moved their mean barriers by up to 0.7 eV, and the standard errors leave that out.", "A stack has a gap if r²SCAN gives it over 0.3 eV at its one k-point. The others are averaged in, and the mean is unsound if they are the majority.", "By our own rule, a cell is partly crystallised if its cations' strongest Bragg peak is over half a perfect crystal's. Glassy ones have 0.15 to 0.4 of it, and some lie between.", "The hybrid's gaps of these glasses can miss those of real films by about 2 eV either way. Silica's is 9.9 eV against a measured 8.9 (Afanas'ev and Stesmans, 2000)."], "percent_of_stacks_with_a_gap": 80.0, "channel_gap_ev": 0.881, "values": {"electron_barrier_ev": 0.409, "hole_barrier_ev": 2.719, "insulator_gap_ev": 4.008, "density_g_cm3": 3.597, "optical_permittivity": 5.009}, "standard_errors_of_sampling": {"electron_barrier_ev": 0.098, "hole_barrier_ev": 0.12, "insulator_gap_ev": 0.108, "density_g_cm3": 0.064, "optical_permittivity": 0.115}, "standard_deviation_between_stacks_ev": 0.25, "with_the_glass_edges_from": {"r2scan": {"electron_barrier_ev": -0.156, "hole_barrier_ev": 2.174}, "hse06": {"electron_barrier_ev": 0.367, "hole_barrier_ev": 2.696}, "dielectric_dependent_pbe0_at_rest": {"electron_barrier_ev": 0.541, "hole_barrier_ev": 2.841}}, "tests_of_the_structures": {"stacks": {"calculated": 10, "passed": 10}, "cells_of_the_glass": {"calculated": 6, "passed": 6}}, "definitions": "The barrier for holes is the channel's valence edge less the insulator's, and that for electrons is the insulator's conduction edge less the channel's. By our own rule, the glass's valence edge passes over one filled level for every 20 anions, which in oxides usually puts it 0.2 to 0.7 eV under the highest, and with nitrogen can put it further. Its conduction edge passes over up to as many empty levels that are spread over fewer than ten atoms.", "run_times": ["r²SCAN and HSE06 on the channel's crystal in our DFT code (8 atoms): 40 s on 16 vCPUs (AMD EPYC).", "melt and quench of the insulator on the channel with PET-MAD, 10 runs (225 atoms): 914 to 1,251 s each on 16 vCPUs (AMD EPYC, Intel Xeon).", "r²SCAN relaxation of the stack in our DFT code, 10 runs (225 atoms): 225 to 494 s each on 16 vCPUs (AMD EPYC, Intel Xeon).", "melt, quench and vibrations of the glass with PET-MAD, on its energy's gradient, 6 runs (105 atoms): 3,955 to 4,458 s each on 4 vCPUs (AMD EPYC).", "r²SCAN relaxation of the glass in our DFT code, 6 runs (105 atoms): 300 to 602 s each on 16 vCPUs (AMD EPYC).", "levels of the glass in our DFT code, once with HSE06 and twice with dielectric-dependent PBE0, 6 runs (105 atoms): 287 to 368 s each on 16 vCPUs (AMD EPYC)."]}